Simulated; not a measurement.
{"formula": "Rh4Ir2Pd", "space_group": "R-3m", "property": "optical response and colour of a metal", "method": {"name": "r²SCAN", "program": "dft", "known_error": "In our tests on 21 metals, its reflectance near 633 nm missed the measured one by 4 percentage points in the median, but by 19 to 28 in copper, TiN and AuAl₂, and in an earlier test by 38 in VN."}, "notes": ["The spectrum is that of independent particles, without local fields or spin–orbit coupling. The free electrons' damping isn't calculated, but taken as 0.1 eV. The transitions between bands are smeared by 0.1 eV, and their lifetimes, which would smooth peaks and dips, are left out.", "A reflectance is a flat surface's at normal incidence, and the colour is that of its mirror reflection in daylight. They and ε are means over polarisations. The film is free-standing and has that mean ε, and the sunlight is AM1.5G. The sphere is far smaller than the wavelength, and a value for a range is a mean over photon energy.", "The lowest plasmon is taken as the first energy at which ε₁ rises through zero with an ε₂ under 2, or under 5 if that zero is sharp. The strongest peak of energy loss can lie far higher. Over 8 eV ε₁ often grazes zero, so the plasmon can be many eV wide, and another zero could have counted. Its energy hasn't been tested against measurement."], "values": {"unscreened_plasma_energy_of_free_electrons_eV": 7.73, "least_unscreened_plasma_energy_over_polarisations_eV": 6.29, "polarisation_of_plasmon_and_onset": "across c", "lowest_plasmon_eV": 8.71, "interband_onset_eV": null, "reflectance_percent": {"450 nm": 76, "550 nm": 81, "633 nm": 81, "650 nm": 81}, "permittivity_at_633_nm": {"ε1": -35, "ε2": 33}, "interband_ε2": {"0.5 eV": 258, "0.75 eV": 107, "1 eV": 64, "1.25 eV": 50, "1.5 eV": 39, "2 eV": 31, "3 eV": 15, "5 eV": 4.1}, "plasmonic_quality_−ε1/ε2_at_633_nm": 1.1, "colour_CIELAB": {"L*": 92, "a*": -1, "b*": 3, "C*": 3}, "sunlight_absorbed_by_an_opaque_piece_percent": 17, "daylight_through_a_10_nm_film_percent": 11, "width_of_hyperbolic_range_eV": 0.0, "absorption_of_a_small_sphere_in_water_um2_per_um3": {"400 to 700 nm": 7.1, "700 to 1350 nm": 1.5}, "mean_interband_ε2_from_800_to_2500_nm": 87}, "structure": {"cell": {"a": 2.705, "c": 46.439}, "sites": [["Rh", "6c", 0, 0, 0.1428], ["Rh", "6c", 0, 0, 0.2844], ["Ir", "6c", 0, 0, 0.429], ["Pd", "3a", 0, 0, 0]], "relaxed_in": "r²SCAN", "starting_structure": "a calculated one from the Alexandria database"}, "ground_state": {"method": "r²SCAN", "program": "dft", "energy_above_hull_meV_per_atom": 28, "magnetic_order": "none"}, "notes_on_the_results": {"notes": ["The free electrons' plasma energy is 7.73 eV (8.4 across c and 6.3 along c). The plasmon is given for light polarised across c, where the crystal conducts best. With the transitions between bands, the lowest plasmon lies at 8.71 eV, where that polarisation's ε₁ rises through zero and ε₂, with the free electrons' part, is 2.0.", "For light polarised across c, the ε₂ of the transitions between bands is already over 1 at 0.3 eV, the lowest energy that is looked at, so no onset is given. A clear window, in which it stays under 1 just above the plasmon, is looked for only where the plasmon lies under 5 eV.", "At 633 nm, depending on the polarisation, it reflects 80% across c and 83% along c, a contrast of 2 points by the unrounded values.", "The absorption of a small sphere of it in water has no strong, clear peak between 0.5 and 5 eV, but rises to 81 μm² per μm³ by 5 eV. The sphere's plasmon needs ε₁ near −3.5 and a small ε₂."]}, "run_times": {"this_property": ["r²SCAN single point with independent-particle optics (7 atoms, 625 k-points, 132 bands, k·p interpolation between the k-points): 2.1 min on 4 vCPUs (AMD EPYC)."]}}